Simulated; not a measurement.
{"formula": "TlSnBr2F", "space_group": "P2_1/m", "property": "refractive index and optical absorption", "method": {"name": "r²SCAN+rVV10 by independent particles, moved to HSE06's gap, without excitons, local fields, phonons or spin–orbit coupling", "program": "dft", "known_error": "In our tests on 54 crystals with direct gaps over 1.2 eV, it missed the refractive index measured below the gap by 3% on average, while Abbe numbers were about a quarter too high, and absorption near the edge was often only half the measured."}, "notes": ["Local fields would lower the index and the absorption most for light polarised perpendicular to its layers. In our tests on four layered semiconductors, that index less the one within the layers was 0.2 to 0.6 too high, so a large birefringence may be half the real one, and a small one many times too small or of the wrong sign. If p, d or f levels of Tl form a band edge, spin–orbit coupling mixes them, which can brighten a weak or forbidden transition, though not one that parity forbids, and can shrink the spread between polarisations.", "The onsets share the error of HSE06's gap. In our tests on 150 semiconductors to which it gave 1 to 4 eV, HSE06 missed the measured gap by 0.3 eV on average, and was up to about 1 eV too narrow in ionic ones.", "In our tests on five halides of Tl or Pb, HSE06's gap with the coupling was 0.4 to 1.0 eV narrower than the measured one.", "Coordinates of k are in the reciprocal axes of the conventional cell.", "The remaining notes are on the crystal's structure and ground state.", "Without spin–orbit coupling, the gap in r²SCAN+rVV10 of a halide of Tl or Pb is typically about 10% too narrow.", "With spin–orbit coupling a gap in r²SCAN+rVV10 is usually too narrow, so it needn't be nearer the real one than the gap without."], "caution": "Some of these results are doubtful; see the notes after them.", "structure": {"cell": {"a": 8.053, "b": 4.293, "c": 8.325, "beta": 108.12}, "sites": [["Tl", "2e", 0.1653, 0.25, 0.3698], ["Sn", "2e", 0.6403, 0.25, 0.1667], ["Br", "2e", 0.1343, 0.25, 0.8892], ["Br", "2e", 0.5376, 0.25, 0.6971], ["F", "2e", 0.8155, 0.25, 0.4059]], "relaxed_in": "r²SCAN+rVV10", "starting_structure": "a calculated one from the Alexandria database"}, "values": {"refractive_index_at_long_wavelengths": 2.25, "electronic_permittivity": 5.08, "refractive_index_at_589_nm": 2.38, "refractive_index_at_589_nm_by_polarisation": {"at 29° from c": 2.16, "at 11° from a": 2.43, "along b": 2.55}, "birefringence_at_long_wavelengths": 0.306, "birefringence_at_589_nm": 0.387, "abbe_number": 13, "onset_of_direct_absorption_at_1_per_μm_eV": 3.52, "onset_above_band_gap_eV": 0.27, "onset_of_direct_absorption_at_10_per_μm_eV": 3.82, "direct_absorption_at_589_nm_per_μm": 0, "efficiency_of_an_ideal_solar_cell_0.5_μm_thick_by_direct_absorption_percent": 1.1}, "ground_state": {"method": "r²SCAN+rVV10", "program": "dft", "energy_above_hull_meV_per_atom": 24, "magnetic_order": "none"}, "notes_on_the_results": {"notes": ["Every transition is moved up by 0.51 eV, which makes the least direct gap 3.44 eV, as in HSE06. The band gap in HSE06 is 3.26 eV, and without phonons nothing is absorbed between the two.", "The transition across r²SCAN+rVV10's least direct gap, at the zone-boundary point k = (0.5, 0, −0.5), is forbidden or nearly so: its Kane energy 2|p|²/m is under 0.01 eV. The first transition at that point whose mean Kane energy is 1 eV or more lies 0.41 eV higher.", "Some polarisation reaches 1 per μm at 3.52 eV, and at 3.61 eV all of them do, a spread of 0.09 eV. The first polarisation lies at 12° from a and the last at 30° from c, 90° apart.", "Up to 10 eV, the mean ε₂, smoothed by 0.1 eV, has peaks of 6.7 at 4.4 eV and 8.3 at 5.5 eV.", "Spin–orbit coupling, which is left out, narrows the least direct gap by 0.12 eV, and may move the onsets by as much."]}, "run_times": {"this_property": ["HSE06 single point with band energies (10 atoms, 48 k-points, bands at 7 k-points): 20 s on 16 vCPUs (Intel Xeon).", "r²SCAN+rVV10 single point with independent-particle optics (10 atoms, 60 k-points, 30-point k-mesh for the optics, 98 bands, k·p interpolation between the k-points): 81 s on 4 vCPUs (Intel Xeon).", "r²SCAN+rVV10 single point with independent-particle optics (10 atoms, 60 k-points, 1 k-point for the optics, 22 empty bands): 37 s on 4 vCPUs (Intel Xeon).", "Together these used 13 vCPU-minutes."]}}